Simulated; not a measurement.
{"formula": "PuRuB4", "space_group": "Cmmm", "property": "orbital make-up of the electronic states", "method": {"name": "r²SCAN, with Löwdin's projections of the states", "program": "our DFT code", "known_error": "In our tests on 61 crystals, our DFT code and VASP agreed within 0.05 eV on a centre and 1 point on a share nine times in ten, but another choice of orbitals often changes a share by 10 to 60% of itself, and typically moves a centre by 0.1 eV, or by 0.3 for an early metal's d and 0.7 for a metal's p."}, "notes": ["Our DFT code projects the states on free atoms' orbitals, made orthogonal by Löwdin's method, and our own script averages over energy, so counts and shares are approximate.", "A shell's centre is the mean energy of the middle 80% of its filled states, over all its element's atoms, and its marks are the means around their 10% and 90% points. Its count includes its share of the bonds, so a formally empty shell has one too.", "Energies are from the Fermi level, and states are counted down to −12 eV, or −17 for Pu 6d and B 2p. A shell may have gaps between its marks, so its centre is a mean and needn't be a level. Weight in a distant band can pull a mark far out, and the centre too.", "In reality the 5f states of Pu are much changed by spin–orbit coupling and by correlation, which are left out, so their figures are only a rough guide.", "Densities of states are of both spins, and are converged to about 5%, except beside narrow peaks and in dips. Those at the Fermi level are averaged over about 0.1 eV, so beside a steep edge they take in its tail.", "The rest of the states lies in shells that aren't named, such as most elements' outer s, or in no orbital, as between the atoms. Most metals' empty p shells aren't projected on, so their neighbours' counts and shares take in part of that weight.", "The d shell of Pu is wide enough to take in part of the neighbours' states, so its weight in the filled states and at the Fermi level can be too high.", "The remaining notes are on the crystal's structure and ground state.", "A partly filled 5f shell has several states in r²SCAN, and a calculation can end in one that is up to 0.1 eV per atom above the lowest, with another gap and another ranking of the magnetic orders. In our tests, r²SCAN's volumes for metals with moments on plutonium ran from 6% too small to 10% too large.", "The ground state's moments on plutonium are the spins alone, without the orbital moments that spin–orbit coupling brings. The real moments on plutonium, and their order, may be quite different, and in many such metals they vanish.", "DFT can miss strong correlation in the 5f bands of plutonium, so the real states at the Fermi level may be quite different.", "r²SCAN can give a metal moments that are too large, or that the real one lacks, and can choose the wrong order."], "values": {"filled_shells": {"Pu 6d": {"electrons_per_atom": 2.4, "centre_eV": -4.67, "lower_mark_eV": -10.5, "upper_mark_eV": -1.1}, "Pu 5f": {"electrons_per_atom": 5.2, "centre_eV": -1.11, "lower_mark_eV": -2.8, "upper_mark_eV": -0.3}, "Ru 4d": {"electrons_per_atom": 6.9, "centre_eV": -3.28, "lower_mark_eV": -6.8, "upper_mark_eV": -1.0}, "B 2p": {"electrons_per_atom": 2.3, "centre_eV": -4.54, "lower_mark_eV": -9.3, "upper_mark_eV": -1.7}}, "states_at_the_fermi_level_per_eV_per_atom": 0.34, "mean_states_per_eV_per_atom_in_ranges_from_the_fermi_level": {"−1.5 to 0 eV": 0.74, "−0.3 to 0 eV": 0.51, "0 to 0.3 eV": 0.26, "0 to 1.5 eV": 0.45}, "shares_at_the_fermi_level_percent": {"Pu 5f": 68, "Ru 4d": 14, "B 2p": 11, "Pu 6d": 6, "the rest": 1}, "states_at_the_fermi_level_per_eV_per_atom_of_its_element": {"Pu 6d": 0.11, "Pu 5f": 1.39, "Ru 4d": 0.29, "B 2p": 0.058}}, "structure": {"cell": {"a": 7.376, "b": 9.43, "c": 3.539}, "sites": [["Pu", "4i", 0, 0.1994, 0], ["Ru", "4g", 0.3161, 0, 0], ["B", "4h", 0.1248, 0, 0.5], ["B", "4j", 0, 0.4084, 0.5], ["B", "8q", 0.2211, 0.3423, 0.5]], "relaxed_in": "r²SCAN", "starting_structure": "a calculated one from the Materials Project"}, "ground_state": {"method": "r²SCAN", "program": "our DFT code", "energy_above_hull_meV_per_atom": 0, "magnetic_order": "antiferromagnetic"}, "notes_on_the_results": {"notes": ["Within 1.5 eV of the Fermi level the density of states, per eV and atom and averaged over about 0.1 eV, is highest (1.21) at −1.00 eV. It stays above half of that from −1.53 to −0.63 eV, which reaches beyond those 1.5 eV. Within 1.5 eV of the Fermi level it is lowest (0.24) at +0.10 eV."]}, "run_times": {"this_property": ["Our DFT code, r²SCAN single point with density of states (24 atoms, 180 k-points, 1,440-point k-mesh for the density of states, spin-polarised): 66 s on 16 vCPUs (AMD EPYC)."]}}